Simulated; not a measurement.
{"formula": "Ca2Ag3Zn", "space_group": "Cm", "property": "optical response and colour of a metal", "method": {"name": "r²SCAN", "program": "dft", "known_error": "In our tests on 21 metals, its reflectance near 633 nm missed the measured one by 4 percentage points in the median, but by 19 to 28 in copper, TiN and AuAl₂, and in an earlier test by 38 in VN."}, "notes": ["The spectrum is that of independent particles, without local fields or spin–orbit coupling. The free electrons' damping isn't calculated, but taken as 0.1 eV. The transitions between bands are smeared by 0.1 eV, and their lifetimes, which would smooth peaks and dips, are left out.", "A reflectance is a flat surface's at normal incidence, and the colour is that of its mirror reflection in daylight. They and ε are means over polarisations. The film is free-standing and has that mean ε, and the sunlight is AM1.5G. The sphere is far smaller than the wavelength, and a value for a range is a mean over photon energy.", "r²SCAN puts the filled d bands of Ag too high, so any transitions from them begin too low, in a true metal by some tenths of an eV.", "The lowest plasmon is taken as the first energy at which ε₁ rises through zero with an ε₂ under 2, or under 5 if that zero is sharp. The strongest peak of energy loss can lie far higher. Over 8 eV ε₁ often grazes zero, so the plasmon can be many eV wide, and another zero could have counted. Its energy hasn't been tested against measurement."], "values": {"unscreened_plasma_energy_of_free_electrons_eV": 5.19, "least_unscreened_plasma_energy_over_polarisations_eV": 4.47, "polarisation_of_plasmon_and_onset": "in the direction in which the crystal conducts best", "lowest_plasmon_eV": 8.92, "interband_onset_eV": null, "reflectance_percent": {"450 nm": 72, "550 nm": 74, "633 nm": 72, "650 nm": 72}, "permittivity_at_633_nm": {"ε1": -14, "ε2": 14}, "interband_ε2": {"0.5 eV": 65, "0.75 eV": 39, "1 eV": 27, "1.25 eV": 22, "1.5 eV": 18, "2 eV": 13, "3 eV": 3.7, "5 eV": 3.6}, "plasmonic_quality_−ε1/ε2_at_633_nm": 1.0, "colour_CIELAB": {"L*": 89, "a*": -2, "b*": 2, "C*": 2}, "sunlight_absorbed_by_an_opaque_piece_percent": 26, "daylight_through_a_10_nm_film_percent": 35, "width_of_hyperbolic_range_eV": 0.0, "absorption_of_a_small_sphere_in_water_um2_per_um3": {"400 to 700 nm": 28, "700 to 1350 nm": 4.8}, "mean_interband_ε2_from_800_to_2500_nm": 31}, "structure": {"cell": {"a": 10.798, "b": 4.631, "c": 7.307, "beta": 132.64}, "sites": [["Ca", "2a", 0, 0, 0], ["Ca", "2a", 0.0986, 0, 0.5952], ["Ag", "2a", 0.3761, 0, 0.1813], ["Ag", "2a", 0.4015, 0, 0.605], ["Ag", "2a", 0.71, 0, 0.3981], ["Zn", "2a", 0.7173, 0, 0.0284]], "relaxed_in": "r²SCAN", "starting_structure": "a calculated one from the Open Quantum Materials Database"}, "ground_state": {"method": "r²SCAN", "program": "dft", "energy_above_hull_meV_per_atom": 0, "magnetic_order": "none"}, "notes_on_the_results": {"notes": ["The free electrons' plasma energy is 5.19 eV (5.9 along b, 5.2 at 10° from c and 4.5 at 32° from a). The plasmon is given for light polarised in the direction in which the crystal conducts best. That polarisation's ε₁ first rises through zero at 4.08 eV, but with an ε₂ of 2.3 that is too damped to count as a plasmon. With such a loss a zero counts only if its width is under a fifth of its energy, and this one's width is 0.98 eV. The lowest zero that is sharp, or has little loss, is the plasmon at 8.92 eV.", "Up to 8 eV, the mean ε₂ of the transitions between bands has a local peak of 3.9 at 5.4 eV. For light polarised in the direction in which the crystal conducts best, the ε₂ of the transitions between bands is already over 1 at 0.3 eV, the lowest energy that is looked at, so no onset is given. A clear window, in which it stays under 1 just above the plasmon, is looked for only where the plasmon lies under 5 eV.", "At 633 nm, by axis, ε is −17 + 13i nearly perpendicular to the bc plane, −16 + 11i along b and −8.8 + 17i at 9° from c. Depending on the polarisation, the reflectance runs from 63 to 77%, a contrast of 14 points.", "Between 0.5 and 5 eV, a small sphere of it in water absorbs with its most prominent peak at 3.61 eV, where its cross-section for each volume is 141 μm² per μm³ and ε is −3.0 + 2.1i for the polarisation that absorbs most. The sphere's plasmon needs ε₁ near −3.5 and a small ε₂.", "From 4.77 eV to 5.84 eV, ε₁ is negative for one polarisation and positive for another, and that is the widest of several such stretches. But to count as hyperbolic it has to be larger in size than ε₂ in both, and no such range is 0.05 eV wide. Within that stretch it comes nearest at 5.40 eV, where ε is −0.42 + 4.3i along b and 0.39 + 4.0i at 9° from c."]}, "run_times": {"this_property": ["r²SCAN single point with independent-particle optics (6 atoms, 480 k-points, 49 empty bands): 42 min on 4 vCPUs (AMD EPYC)."]}}